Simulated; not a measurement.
{"material": "rutile TiO₂ with 1 Mg for Ti and 1 W for Ti in 16 formula units, in the lowest arrangement found, stress-free", "wanted": "its energy against competing phases", "series": ["rutile TiO₂ with 1 Mg for Ti in 16 formula units, made neutral, in the lowest arrangement found, stress-free: what makes it neutral changes", "rutile TiO₂ with n times 1 Mg for Ti and 1 W for Ti, in the lowest arrangement found, stress-free: the share changes", "rutile TiO₂ with 1 M for Ti and 1 W for Ti in 16 formula units, in the lowest arrangement found, stress-free: M changes"], "method": "Plane-wave PAW DFT in VASP 6.6.1 (a patched build, r10), at 0 K and without spin, in a neutral periodic cell, Ti₁₄MgWO₃₂. It has a cutoff of 600 eV, mostly the GW potentials, a correction for Pulay stress, and 8 k-points, moved a quarter of a step off Γ. The learned potential PET-MAD relaxed all 6 distinct arrangements of the added and missing atoms. It then searched for distortions from 190 shaken starts, and PBEsol relaxed its lowest 3 minima and went on from the lowest. The arrangements had two searches, of which the second and longer favoured symmetric ones, and replaced the first only if PBEsol put it 3 meV per formula unit lower. Each functional relaxed the atoms and the lattice itself, and went on downhill wherever a vibration at Γ was unstable, alone or with a strain, whose stiffness was taken from the learned potential. So only distortions with this cell's period were tried. Each other phase has its own search and relaxations, in a cell and on a k-mesh of its own. The α-PbO₂-type cell had no test of its vibrations in DFT. HSE06's energies are for the r²SCAN+rVV10 structures, as PBEsol's on a fine k-mesh plus the hybrid's change from it on a coarse one.", "definitions": "A formula unit is that of the undoped host, TiO₂, with its share of any added or missing atoms. Energies have no zero-point or thermal part, and no surfaces. A cell's framework is the bonds of the cations on Ti's sites, up to 1.3 times each one's mean length. The cell counts as its phase while it keeps most of the ideal framework's bonds, gains few others, and keeps roughly its shape, so it may be tilted, distorted, or rebuilt around a dopant. Coordinations are Hoppe's effective ones.", "known_errors": ["Against measurements, where the first method is judged by marks that were set beforehand.", "The enthalpy from undoped rutile to anatase, brookite and α-PbO₂-type TiO₂, in r²SCAN+rVV10, PBEsol, the LDA and HSE06: 3 changes are off by 169%, 287%, 240% and 305% of their mean size (mark 50%); the sign is right in 0, 0, 0 and 0 of 3 (mark 100%). That misses.", "Every method here puts undoped anatase, brookite and α-PbO₂-type TiO₂ below rutile, though all three are measured to lie above it.", "In four cases, finer k-meshes moved these energies by up to 1.5 meV per formula unit (6% of that difference), and HSE06's by up to 4 meV (1% of that one).", "A doped cell is one arrangement, and not an average over them. So the arrangement, and the cell's shape, can decide the sign of a change, and of a trend with the share.", "The learned potential slightly favours polar forms. Of the first 135 cells that were searched again from another seed, two ended lower, by 1 and 4 meV per formula unit. "], "the anatase phase's energy over the rutile one's, in meV per formula unit": {"r²SCAN+rVV10": 29.2, "PBEsol": -28.6, "LDA": 1.9, "HSE06": -59.1, "methods_agree_on_the_sign": "no"}, "the α-PbO₂-type phase's energy over the rutile one's, in meV per formula unit": {"r²SCAN+rVV10": -8.4, "PBEsol": -4.8, "LDA": -8.9, "HSE06": 7.5, "methods_agree_on_the_sign": "no"}, "changes": {"from": "rutile TiO₂, stress-free", "the anatase phase's energy over the rutile one's, in meV per formula unit": {"r²SCAN+rVV10": 33.5, "PBEsol": 34.2, "LDA": 36.5, "HSE06": 32.2, "methods_agree_on_the_sign": "yes"}, "the α-PbO₂-type phase's energy over the rutile one's, in meV per formula unit": {"r²SCAN+rVV10": 18.2, "PBEsol": 17.6, "LDA": 19.6, "HSE06": 13.7, "methods_agree_on_the_sign": "yes"}}, "each_phase_in_r²SCAN+rVV10": {"rutile": {"space_group": "Fmm2", "a_b_c_A": [4.597, 4.597, 2.958], "volume_per_formula_unit_A3": 31.25, "mean_bond_A_and_coordination": {"Ti": [1.952, 5.9], "W": [1.91, 5.9], "Mg": [2.042, 6.0]}, "framework's_bonds": {"ideal": 96, "lost": 0, "new": 0}, "largest_shift_from_an_ideal_site_A": 0.13, "HSE06_gap_eV": 3.46}, "anatase": {"space_group": "Pmm2", "a_b_c_A": [3.788, 3.784, 9.555], "volume_per_formula_unit_A3": 34.24, "mean_bond_A_and_coordination": {"Ti": [1.943, 5.9], "Mg": [2.028, 5.9], "W": [1.905, 5.9]}, "framework's_bonds": {"ideal": 96, "lost": 0, "new": 0}, "largest_shift_from_an_ideal_site_A": 0.12, "HSE06_gap_eV": 3.72}, "α-PbO₂-type": {"space_group": "P1", "a_b_c_A": [4.542, 5.519, 4.91], "volume_per_formula_unit_A3": 30.77, "mean_bond_A_and_coordination": {"Mg": [2.049, 5.9], "Ti": [1.937, 5.4], "W": [1.89, 5.4]}, "framework's_bonds": {"ideal": 96, "lost": 0, "new": 0}, "largest_shift_from_an_ideal_site_A": 0.13, "HSE06_gap_eV": 4.17}}, "run_times": ["a search with the learned potential PET-MAD, 3 runs (48 atoms): 188 to 302 s each on 16 vCPUs (AMD EPYC).", "a search with the learned potential PET-MAD, 3 runs (48 atoms): 217 to 428 s each on 32 vCPUs (AMD EPYC, Intel Xeon).", "PBEsol relaxation in VASP, 15 runs (48 atoms): 95 to 1,290 s each on 32 vCPUs (AMD EPYC, Intel Xeon).", "PBEsol forces on displaced atoms in VASP, 12 runs (48 atoms): 940 to 2,483 s each on 32 vCPUs (AMD EPYC, Intel Xeon).", "r²SCAN+rVV10 relaxation in VASP, 4 runs (48 atoms): 450 to 1,659 s each on 32 vCPUs (AMD EPYC, Intel Xeon).", "PBEsol permittivity and Born charges by perturbation theory in VASP, 3 runs (48 atoms): 2,180 to 3,604 s each on 32 vCPUs (AMD EPYC, Intel Xeon).", "r²SCAN+rVV10 forces on displaced atoms in VASP, 9 runs (48 atoms): 884 to 1,711 s each on 32 vCPUs (AMD EPYC, Intel Xeon).", "r²SCAN+rVV10 relaxation under constant forces in VASP, 4 runs (48 atoms): 1,166 to 2,963 s each on 32 vCPUs (AMD EPYC, Intel Xeon).", "r²SCAN+rVV10 levels on a fine mesh in VASP (48 atoms): 1,114 s on 32 vCPUs (AMD EPYC).", "PBEsol relaxation under constant forces in VASP, 3 runs (48 atoms): 463 to 1,262 s each on 32 vCPUs (AMD EPYC, Intel Xeon).", "PBEsol levels on a fine mesh in VASP, 4 runs (48 atoms): 528 to 1,079 s each on 32 vCPUs (AMD EPYC, Intel Xeon).", "LDA relaxation in VASP, 3 runs (48 atoms): 114 to 729 s each on 32 vCPUs (AMD EPYC, Intel Xeon).", "LDA forces on displaced atoms in VASP, 6 runs (48 atoms): 381 to 1,528 s each on 32 vCPUs (AMD EPYC, Intel Xeon).", "LDA permittivity and Born charges by perturbation theory in VASP (48 atoms): 3,239 s on 32 vCPUs (AMD EPYC).", "LDA relaxation under constant forces in VASP, 2 runs (48 atoms): 847 to 1,123 s each on 32 vCPUs (AMD EPYC).", "LDA levels on a fine mesh in VASP (48 atoms): 791 s on 32 vCPUs (AMD EPYC).", "HSE06 single point in VASP, 3 runs (48 atoms): 1,994 to 3,453 s each on 32 vCPUs (AMD EPYC, Intel Xeon).", "dielectric-dependent hybrid single point in VASP (48 atoms): 1,482 s on 32 vCPUs (Intel Xeon)."]}